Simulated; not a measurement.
{"formula": "BaWTeO5F2", "space_group": "P2_1/c", "property": "point defect", "of": {"defect": "Cl on O's site", "site": ["O", "4e", 0.2657, 0.736, 0.7684]}, "method": {"name": "HSE06 supercell at one k-point, with the atoms held where r²SCAN left them after a search in PBEsol, and corrected for its size", "program": "VASP 6.6.1, with our DFT code for the band gap and the permittivities, and pydefect 0.10.1 for the correction"}, "notes": ["Charges from +1 to −1 were calculated, in a supercell of 80 atoms whose images lie 11.0 Å apart. There, at one mean-value k-point, away from Γ, VASP relaxed eleven defect structures with PBEsol, and then, with r²SCAN, the best at each charge that the defect held. A relaxation stops, often at its first step in the second functional, once it is predicted to gain under 4 meV more in the first or 8 meV in the second, and that gain is counted. One that runs out of steps may have up to 50 meV left. The size correction (after Kumagai and Oba) uses a static permittivity of 8 to 27 by axis. Of three sites it is on the one that is lowest at a charge of +1, by 0.42 and 0.50 eV in PBEsol. Its other charges were started only there, and on another site its levels may differ. Of the five sites that O has, only three were calculated.", "Only the nearest neighbours are listed, so longer bonds may be left out.", "In such a compound of W, HSE06's gap may be too wide as well as too narrow, and the levels' depths err with it.", "The remaining notes are on the crystal's structure and ground state.", "In a wide-gap oxide of Ti, V, Nb, Ta, Mo or W, the gap in r²SCAN is typically 0 to 15% below the measured edge of absorption, by our tests."], "caution": "Some of these results are doubtful; see the notes after them.", "values": {"host_band_gap_eV": 4.53, "stable_charges": [1, 0], "transition_levels": [{"charges": "+1/0", "above_valence_band_eV": 2.83, "below_conduction_band_eV": 1.7}]}, "structure": {"cell": {"a": 5.488, "b": 9.968, "c": 12.33, "beta": 115.14}, "sites": [["Ba", "4e", 0.0793, 0.044, 0.3378], ["W", "4e", 0.3875, 0.2349, 0.641], ["Te", "4e", 0.4287, 0.6114, 0.5714], ["O", "4e", 0.2657, 0.736, 0.7684], ["O", "4e", 0.2885, 0.0984, 0.15], ["O", "4e", 0.2925, 0.1617, 0.7588], ["O", "4e", 0.2897, 0.5147, 0.408], ["O", "4e", 0.4083, 0.2495, 0.9852], ["F", "4e", 0.0002, 0.6715, 0.9718], ["F", "4e", 0.4163, 0.0309, 0.5999]], "relaxed_in": "r²SCAN", "starting_structure": "a measured one from the Crystallography Open Database"}, "ground_state": {"method": "r²SCAN", "program": "our DFT code", "energy_above_hull_meV_per_atom": 0, "magnetic_order": "none"}, "notes_on_the_results": {"notes": ["VASP then ran HSE06 on three of the defect's structures and on the perfect cell, with the atoms held. Those are the states that were stable in r²SCAN or might become so, and the hybrid hasn't tested any other charge. The valence-band top is the perfect cell's highest level, moved by r²SCAN's step from its k-point to the true top, and the gap of 4.5 eV is HSE06's by our DFT code. These values leave out spin–orbit coupling, which narrows the ground state's gap by 0.05 eV.", "As the Fermi level rises through the gap, the defect's charge goes from +1 to 0. (+1/0) lies 2.83 eV above the valence-band top and 1.70 eV below the conduction-band bottom. No negative state was found to be stable in the gap (though the crossing (0/−1) lies only 0.25 eV inside the conduction band).", "Counting from the valence-band top, the study from r²SCAN's energies, in the same gap, has (+1/0) at 2.97 eV; (0/−1) at 4.43 eV.", "At a charge of +1, it has 1 W at 2.34 Å, 1 O at 2.85 Å and 2 Ba at 3.09 to 3.21 Å, where O had 1 W at 1.75 Å, 2 Ba at 2.83 to 3.21 Å and 1 O at 3.03 Å, and lies 0.3 Å off the site. At a charge of 0, with one unpaired electron and 82% of the atoms' spin on one W, it has 1 W at 2.36 Å, 1 O at 2.85 Å, 2 Ba at 3.05 to 3.19 Å and 1 Te at 3.19 Å, where O had 1 W at 1.75 Å, 2 Ba at 2.83 to 3.21 Å, 1 O at 3.03 Å and 1 Te at 3.18 Å, and lies 0.3 Å off the site.", "At a charge of −1, HSE06 leaves a force of 1.1 eV/Å, net of any in the perfect cell, on an atom of a localised state that misses being stable by 0.25 eV, so that state might gain up to some tenths of an eV by relaxing."], "on_the_method": {"known_error": "Twenty donors' levels were 0.13 eV from measured ones on average, but the eight deeper than 0.1 eV were 0.3 off and the worst 1.2."}}, "run_times": {"this_property": ["Our DFT code, r²SCAN single point (40 atoms, 16 k-points): 24 s on 4 vCPUs (AMD EPYC).", "Our DFT code, HSE06 single point with band energies (40 atoms, 8 k-points, bands at 1 k-point): 5.1 min on 16 vCPUs (AMD EPYC).", "Our DFT code, r²SCAN single point with band energies (40 atoms, 45 k-points, bands at 4 k-points): 18 s on 16 vCPUs (AMD EPYC).", "Our DFT code, r²SCAN DFPT Γ-point phonons, permittivity and Born charges with their ground state (40 atoms, 16 k-points, further k-points of its own for the field's response): 2.2 min on 16 vCPUs (AMD EPYC).", "pydefect, finite-size charge corrections, 13 runs: 2 to 3 s each on 4 vCPUs (AMD EPYC), summing to 38 s.", "Its runs, timed or not, include those on the perfect crystal, and the semilocal search for the defect's structures."]}}